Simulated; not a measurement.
{"formula": "SrAsO3", "space_group": "Cm", "property": "band gap", "method": {"name": "HSE06, without phonons or spin–orbit coupling, but for the values that name the coupling", "program": "dft", "known_error": "In our tests on crystals other than halides to which it gave 4 to 6 eV, HSE06 missed 14 measured band gaps by 0.4 eV on average, nearly always too narrow, and 28 edges of absorption by as much, either way."}, "notes": ["HSE06's band edges were sought on its k-mesh, at points where the ground state's bands lie at or near their edges, and where its own levels pointed to a narrower gap. So a place that symmetry doesn't fix is usually taken from those bands, and is only rough.", "Coordinates of k are in the reciprocal axes of the conventional cell."], "values": {"band_gap_eV": 4.47, "gap_type": "indirect", "valence_top_at": "zone-boundary point k = (1, 0, −0.5)", "conduction_bottom_at": "near k = (0.38, 0, 0)", "least_direct_gap_eV": 4.97, "least_direct_gap_at": "zone-boundary point k = (0.5, 0.5, −0.5)", "band_gap_with_spin_orbit_eV": 4.45}, "structure": {"cell": {"a": 8.341, "b": 10.577, "c": 4.368, "beta": 121.7}, "sites": [["Sr", "4b", 0, 0.2081, 0], ["As", "2a", 0.2561, 0, 0.6725], ["As", "2a", 0.6808, 0, 0.3189], ["O", "2a", 0.1246, 0, 0.2238], ["O", "2a", 0.494, 0, 0.8123], ["O", "4b", 0.2254, 0.1431, 0.8041], ["O", "4b", 0.2964, 0.3645, 0.3097]], "relaxed_in": "r²SCAN", "starting_structure": "a calculated one from the Alexandria database"}, "ground_state": {"method": "r²SCAN", "program": "dft", "energy_above_hull_meV_per_atom": 123, "band_gap_eV": 3.58, "magnetic_order": "none"}, "notes_on_the_results": {"notes": ["The gap with spin–orbit coupling is HSE06's, less the 0.02 eV that the coupling takes from the gap in r²SCAN on this structure."]}, "run_times": {"this_property": ["HSE06 single point with band energies (10 atoms, 45 k-points, bands at 7 k-points): 19 s on 16 vCPUs (Intel Xeon).", "r²SCAN+SOC single point with band energies (10 atoms, 60 k-points, with a search for the band edges over many further k-points): 26 s on 16 vCPUs (Intel Xeon).", "Together these used 12 vCPU-minutes.", "Of these, the runs added for a study of the band edges with spin–orbit coupling (methods run: r²SCAN+SOC) used 6.9 vCPU-minutes.", "A calculation may also rest on runs that weren't added for it."]}}